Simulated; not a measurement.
{"formula": "La2O3", "space_group": "Ia-3", "property": "a dopant's or impurity's charge states, levels and formation energy", "of": {"defect": "interstitial F"}, "series": ["Guests between the atoms in La2O3 (Ia-3)", "F between the atoms in different crystals"], "results": {"r²SCAN": {"method": {"name": "r²SCAN supercell at one k-point, searched from several starting structures in PBEsol, corrected for its size, and set against HSE06's band edges, with the energies of the states that are stable or nearly so from a larger supercell of 160 atoms", "program": "VASP 6.6.1 for the supercells and the alignment of the band edges, and our DFT code for the host's permittivities, gap in HSE06 and competing phases, with our own scripts for the search, the relaxations and the size correction", "known_error": "As it's run here, against 10 measured levels of interstitials (all in Si or Ge), this method was 0.08 eV off on average, or 7% of the gap (18% at worst), where guessing mid-gap is 27% off. Any that it didn't find in the gap (2) count as at its edge. That passed our mark. The tests of the method as it's run here weren't blind: the calculation, and our rules for which values count, were refined after results on those cases had been seen, though nothing was fitted to them. Formation energies were checked only for 8 interstitial 3d metals in Si, and were 0.43 eV (16%) from measured ones on average, and mostly too low.", "formation_energies": "They are VASP's, all raised by 0.05 eV, which is our DFT code's difference from it on single points at a charge of −1, each with its own elements. That is because VASP's PAW files here are lighter."}, "values": {"host_band_gap_in_HSE06_eV": 4.92, "stable_charges": [1, -1], "transition_levels": [{"charges": "+1/-1", "above_valence_band_eV": 1.03, "below_conduction_band_eV": 3.9}], "formation_energy_with_fermi_level_at_valence_band_top_eV": {"+1": 0.03, "-1": 2.08}, "formation_energy_with_fermi_level_in_mid_gap_eV": -0.38, "growth_for_these_energies": {"favours_the_defect": "most", "chemical_potentials_from_elements_at_0_K_eV": {"F": -3.83}, "in_equilibrium_with": ["O₂ gas at 1000 K and 1 bar", "solid LaOF from the Materials Project"]}, "further_charges_may_be_stable": true}, "bader_charges": {"method": "Bader's partition of r²SCAN's density in our DFT code, on VASP's structures and spins, in units of e. They are usually much smaller than formal charges.", "by_the_cell's_charge": {"+1": {"guest": -0.83, "nearest_neighbours": [{"element": "La", "count": 4, "mean_charge": 2.12, "in_the_perfect_crystal": 2.1}, {"element": "O", "count": 3, "mean_charge": -1.16, "in_the_perfect_crystal": -1.4}]}, "−1": {"guest": -0.83, "nearest_neighbours": [{"element": "La", "count": 4, "mean_charge": 2.14, "in_the_perfect_crystal": 2.1}, {"element": "O", "count": 6, "mean_charge": -1.39, "in_the_perfect_crystal": -1.4}]}}}, "second_code": {"method": "Our DFT code repeated the stable states in r²SCAN as single points on VASP's structures and spins, with its own PAW files and its own energies of the elements. It then searched each for a lower electronic state, with the spin free and the atoms held. The structures, the band edges, any change in a larger supercell and any hydrogen-like estimate are taken from the first calculation, so those aren't checked.", "levels_above_valence_band": {"(+1/−1)": {"VASP_eV": 1.03, "dft_eV": 1.05, "difference_as_percent_of_the_gap": 0.4}}, "formation_energy_from_the_elements_in_mid_gap": {"VASP_eV": -4.26, "dft_eV": -4.21, "difference_as_percent": 1.2}, "search_by_charge": {"+1": "It found no state more than 0.05 eV lower.", "−1": "It found no state more than 0.05 eV lower."}}}, "HSE06": {"method": {"name": "HSE06 supercell at one k-point, with the atoms relaxed from where r²SCAN left them after a search in PBEsol, and corrected for its size, with r²SCAN's changes of energy in a larger supercell of 160 atoms", "program": "Our DFT code, after the semilocal runs in VASP 6.6.1, with our own scripts for the search, the relaxations and the size correction", "known_error": "As it's run here, against 9 measured levels of interstitials (all in Si or Ge), this method was 0.13 eV off on average, or 12% of the gap (28% at worst), where guessing mid-gap is 26% off. Any that it didn't find in the gap (2) count as at its edge. That missed our pass mark, since it lacked over a fifth of the levels. It gave no value for 1 more. The tests of the method as it's run here weren't blind: the calculation, and our rules for which values count, were refined after results on those cases had been seen, though nothing was fitted to them."}, "values": {"host_band_gap_eV": 4.94, "stable_charges": [1, -1], "transition_levels": [{"charges": "+1/-1", "above_valence_band_eV": 1.19, "below_conduction_band_eV": 3.75}], "further_charges_may_be_stable": true}}, "DD-RSH-CAM": {"method": {"name": "DD-RSH-CAM supercell at one k-point, with the atoms relaxed from where r²SCAN left them after a search in PBEsol, and corrected for its size, with r²SCAN's changes of energy in a larger supercell of 160 atoms", "program": "Our DFT code, after the semilocal runs in VASP 6.6.1, with our own scripts for the search, the relaxations and the size correction", "known_error": "As it's run here, against 9 measured levels of interstitials (all in Si or Ge), this method was 0.23 eV off on average, or 20% of the gap (54% at worst), and mostly too high, where guessing mid-gap is 26% off. Any that it didn't find in the gap (2) count as at its edge. That missed our pass mark, since it lacked over a fifth of the levels. It gave no value for 1 more. The tests of the method as it's run here weren't blind: the calculation, and our rules for which values count, were refined after results on those cases had been seen, though nothing was fitted to them."}, "values": {"host_band_gap_eV": 6.22, "stable_charges": [1, -1], "transition_levels": [{"charges": "+1/-1", "above_valence_band_eV": 2.18, "below_conduction_band_eV": 4.04}], "further_charges_may_be_stable": true}}}, "agreement": "The functionals r²SCAN, HSE06 and DD-RSH-CAM agree that this defect can turn positive (a donor level) or negative (an acceptor level), and that it is stable at a charge of +1 and −1. A level counts here however deep it is, and needn't dope the crystal. Further charges may be stable in each. The one level that can be compared is (+1/−1): r²SCAN, HSE06 and DD-RSH-CAM put it 21%, 24% and 35% of the way up their gaps, and differ by 14% of the gap. These results aren't independent: the hybrids start from r²SCAN's structures and spins, or from each other's, and try no other charge, and r²SCAN takes HSE06's band edges.", "formation_energy_from_the_elements_in_mid_gap": {"about": "The guest comes from its element at 0 K, and any atom that it replaces returns to its own, so no compound limits their chemical potentials. The Fermi level is in the middle of HSE06's gap, and each method has its own lowest charge there. The elements have r²SCAN's structures and magnetic orders in each method, but for weak moments and moves worth under 0.05 eV, and any change that r²SCAN found in a larger supercell is added in each. Unless it's noted otherwise, the r²SCAN and rev-vdW-DF2 values are VASP's, shifted by our DFT code's difference from it on single points in r²SCAN. The HSE06 value comes from the same code and supercells as its levels, with no dispersion forces. The rev-vdW-DF2 value comes from single points in VASP on r²SCAN's structures and spins, at each charge within 0.5 eV of the lowest in r²SCAN. HSE06's and rev-vdW-DF2's formation energies haven't been checked against measurements.", "r²SCAN": {"program": "VASP, shifted towards our DFT code", "charge": -1, "energy_eV": -4.21}, "HSE06": {"program": "our DFT code", "charge": -1, "energy_eV": -3.93, "by_charge_with_fermi_level_at_valence_band_top_eV": {"+1": -3.85, "−1": -1.46}}, "rev-vdW-DF2": {"program": "VASP, shifted towards our DFT code", "charge": -1, "energy_eV": -4.18}, "agreement": {"on_the_sign": "they agree", "spread_eV": 0.28, "spread_as_percent_of_the_mean_size": 7}}, "explaining_quantities": {"about": "These are for the first supercell, and the charges that came out stable, except those whose energy is only an estimate. Each functional relaxes from the last one's structure, and stops once it's predicted to gain under 8 meV more (16 in r²SCAN, after its first step), so distances may be a few hundredths of an Å off its own minimum, or still the last one's. One k-point can split bonds that should be equal, by as much as 6% for a soft centre in a narrow gap, and so a splitting of that size doesn't show a real distortion. A guest's move off its site may be false too. Orbitals are Kohn–Sham ones at the supercell's one k-point, which misses the band edges, and count from that functional's own valence-band top with no correction for the cell's charge, so they aren't transition levels. The nearest atoms needn't all be bonded.", "host_band_edges_on_r²SCAN's_structure_with_the_mean_potentials_aligned": {"r²SCAN": {"valence_band_top_eV": 0.0, "conduction_band_bottom_eV": 3.9}, "HSE06": {"valence_band_top_eV": -0.68, "conduction_band_bottom_eV": 4.25}}, "host_static_permittivity_in_r²SCAN_principal_values": [17.3, 17.3, 17.3], "r²SCAN": {"moments_and_shares": "within VASP's atomic spheres", "by_charge": {"+1": {"nearest_atoms_Å": {"La": [2.5, 2.53, 2.56, 2.62], "O": [2.71, 3.0, 3.02, 3.06, 3.12]}, "largest_move_of_a_host_atom_Å": 2.65, "the_cell's_moment_μB": 0, "highest_filled_orbital": {"eV": -0.1, "percent_on_the_guest": 0}, "lowest_empty_orbital": {"eV": 4.08, "percent_on_the_guest": 0}}, "-1": {"nearest_atoms_Å": {"La": [2.49, 2.51, 2.51, 2.51], "O": [2.75, 2.75, 2.75, 2.79, 2.79, 2.79]}, "largest_move_of_a_host_atom_Å": 0.15, "the_cell's_moment_μB": 0, "highest_filled_orbital": {"eV": -0.04, "percent_on_the_guest": 0}, "lowest_empty_orbital": {"eV": 4.17, "percent_on_the_guest": 0}}}}, "HSE06": {"moments_and_shares": "Hirshfeld's and Voronoi's, in our DFT code", "by_charge": {"+1": {"nearest_atoms_Å": {"La": [2.51, 2.55, 2.56, 2.65], "O": [2.73, 3.0, 3.01, 3.07, 3.12]}, "largest_move_of_a_host_atom_Å": 2.67, "the_cell's_moment_μB": 0, "highest_filled_orbital": {"eV": -0.11, "percent_on_the_guest": 0}, "lowest_empty_orbital": {"eV": 5.17, "percent_on_the_guest": 2}}, "-1": {"nearest_atoms_Å": {"La": [2.48, 2.51, 2.51, 2.51], "O": [2.75, 2.75, 2.75, 2.8, 2.79, 2.8]}, "largest_move_of_a_host_atom_Å": 0.15, "the_cell's_moment_μB": 0, "highest_filled_orbital": {"eV": -0.05, "percent_on_the_guest": 0}, "lowest_empty_orbital": {"eV": 5.24, "percent_on_the_guest": 0}}}}, "DD-RSH-CAM": {"moments_and_shares": "Hirshfeld's and Voronoi's, in our DFT code", "by_charge": {"+1": {"nearest_atoms_Å": {"La": [2.5, 2.55, 2.56, 2.66], "O": [2.76, 2.99, 3.01, 3.07, 3.12]}, "largest_move_of_a_host_atom_Å": 2.7, "the_cell's_moment_μB": 0, "highest_filled_orbital": {"eV": -0.11, "percent_on_the_guest": 0}, "lowest_empty_orbital": {"eV": 6.49, "percent_on_the_guest": 2}}, "-1": {"nearest_atoms_Å": {"La": [2.47, 2.51, 2.51, 2.51], "O": [2.75, 2.75, 2.75, 2.8, 2.79, 2.8]}, "largest_move_of_a_host_atom_Å": 0.16, "the_cell's_moment_μB": 0, "highest_filled_orbital": {"eV": -0.06, "percent_on_the_guest": 0}, "lowest_empty_orbital": {"eV": 6.54, "percent_on_the_guest": 0}}}}}, "structure": {"host": {"relaxed_in": "r²SCAN", "relaxed_by": "our DFT code", "cell": {"a": 11.379}, "sites": [["La", "8a", 0, 0, 0], ["La", "24d", 0.2789, 0, 0.25], ["O", "48e", 0.102, 0.1393, 0.6285]], "starting_structure": "a calculated one from the Materials Project"}, "defect_in_r²SCAN": {"supercell_vectors_Å": [[0.0, 0.0, -11.379], [0.0, 11.379, 0.0], [11.379, 0.0, 0.0]], "the_16_nearest_atoms_from_the_guest_by_charge_Å": {"+1": [["La", 1.7, 0.95, -1.56], ["La", -1.29, 1.32, 1.73], ["La", 1.36, -1.64, 1.42], ["La", -1.15, -1.76, -1.56], ["O", -2.12, 0.42, -1.65], ["O", 2.97, -0.41, 0.08], ["O", 0.37, -0.12, 2.99], ["O", 0.4, -3.02, -0.3], ["O", 0.28, -0.45, -3.08], ["O", -2.37, 2.63, 0.07], ["O", 0.39, 2.64, -2.64], ["O", -2.68, -0.41, 2.62], ["O", -2.65, -2.74, 0.06], ["O", 2.87, 2.64, -0.34], ["O", 0.22, 2.94, 2.63], ["O", -2.93, -0.2, -2.7]], "-1": [["La", -1.44, -1.43, -1.44], ["La", 1.6, -1.46, 1.27], ["La", -1.46, 1.27, 1.61], ["La", 1.26, 1.62, -1.45], ["O", -0.04, -0.41, 2.72], ["O", 2.72, -0.04, -0.41], ["O", -0.41, 2.72, -0.04], ["O", 0.1, -0.04, -2.79], ["O", -2.79, 0.09, -0.04], ["O", -0.05, -2.79, 0.09], ["O", 3.0, 0.08, 2.69], ["O", 0.08, 2.69, 3.0], ["O", 2.69, 3.0, 0.08], ["O", -0.35, -3.09, -2.96], ["O", -3.09, -2.97, -0.36], ["O", -2.97, -0.35, -3.09]]}}}, "notes": {"on all the methods": ["Charges from +1 to −1 were calculated, in a supercell of 80 atoms whose images lie 11.4 Å apart. There, at one mean-value k-point, away from Γ, VASP relaxed 39 defect structures with PBEsol, and then, with r²SCAN, the best at each charge that the defect held. A relaxation stops, often at its first step in the second functional, once it is predicted to gain under 4 meV more in the first or 8 meV in the second (16 after its first step), and that gain is counted. One that runs out of steps may have up to 50 meV left. The size correction (after Kumagai and Oba) uses a static permittivity of 17.3. Of the structures in PBEsol, 24 began from random places, at charges of +1 and −1, and four of these came to no usable end. Where PBEsol left other forms near the best there, the lowest few were relaxed in r²SCAN too. Last, three in PBEsol began from the best structure of a nearby charge. That stage found no clearly lower state that is counted. Since the first supercell's size can decide between close structures, one more of them, at a charge of +1, was relaxed in r²SCAN in a larger one too. No clearly lower state came of that.", "Much of the conduction-band bottom lies on La, whose 4f levels r²SCAN misplaces, so the defect's levels are less sure than usual.", "The search didn't go past a charge of +1, at which two O are bonded to each other. Such a state can often take a further hole, so a higher charge may be stable.", "Only its likeliest places and some random ones were calculated, so a lower one may have been missed.", "A guest that takes a host atom's site, and leaves that atom between the others, can count as this defect too, but the search often misses such forms. The values aren't compared with those of the two as separate defects, which may cost less.", "At a charge of +1 it has in effect taken one O's site in the first supercell, so the atom without a site is the host's.", "Only the nearest neighbours are listed, so longer bonds may be left out.", "Every value leaves out spin–orbit coupling, which in r²SCAN hardly changes the host's gap.", "The host was relaxed with its symmetry kept. On a coarser k-mesh that both codes took, VASP's gap with the supercell's PAW files differs from our DFT code's in HSE06 by +0.018 eV (+0.4%), and in DD-RSH-CAM by −0.001 eV (+0.0%).", "DD-RSH-CAM's share of exact exchange comes from the electronic permittivity in r²SCAN, and wasn't made self-consistent. Fitted to the screening in the random-phase approximation on r²SCAN's bands, its inverse range is 1.35 Å⁻¹.", "The search can still miss a lower structure. In 91 settled defects of a random sample, twelve further random starting structures at each charge that they held lowered the least energy at some Fermi level by over 0.1 eV in 11, in r²SCAN's first supercell. The median of those falls was 0.4 eV (17% of the gap), and the largest 1.9 eV. Counting unstable charges too, 27 of 424 states fell by over 0.1 eV. This record's values include no such further random structures.", "To scale any error here, 0.1 eV is 2% of this crystal's gap in HSE06. The tests and other runs of ours that the methods' notes cite mostly used earlier builds of the programs."], "on r²SCAN": ["Aligned by the mean electrostatic potential, HSE06's valence-band top lies 0.67 eV below r²SCAN's, and its conduction-band bottom 0.35 eV above r²SCAN's, whose gap is 3.90 eV with the supercell's settings. Unless it is said below, a deep level stays put while those edges move, so its depth changes by that edge's shift.", "With r²SCAN, VASP also relaxed the states that are stable or nearly so in a larger supercell, of 160 atoms whose images lie 16.1 Å apart, and corrected them likewise. That changed their energies by +0.01 eV at +1, 0.00 eV at 0 and −0.03 eV at −1. One more state was run in that cell, but at a charge of 0, not every run there finished and came to rest, so its energy is less sure. The results include those changes, while the structures and the relaxation that follows a capture are the first cell's. Any other charge takes the change of the nearest one that was repeated. Counting from the valence-band top, the first cell alone gave (+1/−1) at 1.05 eV.", "The level (+1/−1) takes more than one electron at once (negative U), and there the charge 0 lies 0.32 eV higher with its hole self-trapped (and its self-interaction taken out).", "At a charge of −1, it has 4 La at 2.49 to 2.51 Å and 6 O at 2.75 to 2.79 Å. At a charge of +1, it has 4 La at 2.50 to 2.62 Å and 3 O at 2.71 to 3.02 Å, and one O atom has moved 2.7 Å away from it, and two O have formed a bond of 1.47 Å.", "From its element at 0 K, whatever else that would form, it costs 3.83 eV less.", "The following capture's numbers are only for information, and aren't settled, since one of its two states is never stable. At a charge of 0 the defect can capture an electron from the conduction-band bottom, which frees 4.21 eV. The atoms then move, by 3.2 amu^½ Å in mass-weighted distance, and give 1.11 eV to phonons, so the emission peaks at 3.10 eV. Of that relaxation, 0.31 eV is the correction for the cell's size, mostly for the ions' polarisation beyond it. The motion and its forces are only those within the cell. By the forces that set off that motion, the phonons' mean energy is 43 meV, and so the Huang–Rhys factor is 26. That makes the band 0.51 eV wide at half its height in the cold, and 0.62 eV at 300 K. The two states' parabolas cross 2.2 eV up, which is the classical barrier to capture without light. Any error in HSE06's gap passes into these energies. This capture is at the level (0/−1), 0.71 eV above the valence-band top and 4.21 eV below the conduction-band bottom. That isn't among the levels above, since the state at a charge of 0 misses being stable by 0.32 eV where it comes nearest. In that state the hole traps itself. It is shared by two O, which close from 2.98 to 2.67 Å and hold 43% and 38% of its orbital.", "With the Fermi level at the valence-band top, the formation energy is 1.37 eV at a charge of 0. By these runs that charge is never stable.", "F₂ and O₂ are taken as no richer than at 1000 K and 1 bar, and all else is at 0 K. With the Fermi level less than 2.84 eV below the conduction-band bottom its energy is below zero, so it would form until it had pushed the Fermi level back.", "HSE06 often makes so wide a gap too narrow, by a few tenths of an eV or, in the widest, by over 2 eV, so levels may lie further from one edge or both than is given, and one just inside the true gap may be missed. The edges' error also passes into the formation energies of charged states, and of those with a shallow or localised carrier.", "The chemical potentials rest on energies at 0 K in r²SCAN, by our DFT code, of the elements, the host and any competing phases, each relaxed within its symmetry and searched for lower magnetic states in small cells. Those phases were picked from lists of known and predicted crystals by earlier calculations and learned potentials' estimates, so one may have been missed. Unmeasured cells that seem to be only the host with a little of the guest weren't counted.", "Between the charges +1 and −1 this F's Bader charge changes by only 0.01 e, so the carriers that make that difference probably lie mostly on the host's atoms."], "on HSE06": ["Our DFT code then relaxed the perfect cell and four of the defect's structures in HSE06, on the same lattice. The perfect cell's atoms moved by up to 0.01 Å, which gained 0.01 eV, and the defect's structures were given the same moves beforehand. The valence-band top and the gap of 4.94 eV are HSE06's by our DFT code for the crystal's own cell, whose atoms were relaxed likewise, but on a k-mesh and with its symmetry kept. That widened the gap by 0.02 eV.", "At each structure's end our DFT code searched for a lower electronic state, with the net spin free. The atoms were held in that search, so it can miss a state that is lower only once they have moved. For the states that count it found none more than 0.03 eV lower.", "With r²SCAN, VASP also relaxed the states that are stable or nearly so in a larger supercell, of 160 atoms whose images lie 16.1 Å apart, and corrected them likewise. That changed their energies by +0.01 eV at +1, 0.00 eV at 0 and −0.03 eV at −1. One more state was run in that cell, but at a charge of 0, not every run there finished and came to rest, so its energy is less sure. HSE06 wasn't run in that cell, and its energies at those charges are given the same changes. Any other charge takes the change of the nearest one that was repeated.", "As the Fermi level rises through the gap, the defect's charge goes from +1 to −1. (+1/−1) lies 1.19 eV above the valence-band top and 3.75 eV below the conduction-band bottom. It takes more than one electron at once (negative U), and there the charge 0 lies 0.80 eV higher.", "Counting from the valence-band top, the study from r²SCAN's energies, in HSE06's gap of 4.92 eV on r²SCAN's structure, has (+1/−1) at 1.03 eV.", "At a charge of −1, it has 4 La at 2.48 to 2.51 Å and 6 O at 2.75 to 2.80 Å. At a charge of +1, it has 4 La at 2.51 to 2.65 Å and 3 O at 2.73 to 3.01 Å, and one O atom has moved 2.7 Å away from it, and two O have formed a bond of 1.46 Å.", "The defect's own relaxation in HSE06 gained 0.02 eV at +1, 0.01 eV at 0 and 0.02 eV at −1.", "HSE06 often makes so wide a gap too narrow, by a few tenths of an eV or, in the widest, by over 2 eV, so levels may lie further from one edge or both than is given, and one just inside the true gap may be missed."], "on DD-RSH-CAM": ["Our DFT code then relaxed the perfect cell and four of the defect's structures in DD-RSH-CAM, on the same lattice. The perfect cell's atoms moved by up to 0.01 Å, which gained 0.02 eV, and the defect's structures were given the same moves beforehand. The valence-band top and the gap of 6.22 eV are DD-RSH-CAM's by our DFT code for the crystal's own cell, whose atoms were relaxed likewise, but on a k-mesh and with its symmetry kept. That widened the gap by 0.03 eV. DD-RSH-CAM's share of exact exchange falls from 100% at short range to 25% at long range, which is the inverse of the crystal's electronic permittivity, and is half way between at 0.4 Å.", "At each structure's end our DFT code searched for a lower electronic state, with the net spin free. The atoms were held in that search, so it can miss a state that is lower only once they have moved. For the states that count it found none more than 0.03 eV lower.", "With r²SCAN, VASP also relaxed the states that are stable or nearly so in a larger supercell, of 160 atoms whose images lie 16.1 Å apart, and corrected them likewise. That changed their energies by +0.01 eV at +1, 0.00 eV at 0 and −0.03 eV at −1. One more state was run in that cell, but at a charge of 0, not every run there finished and came to rest, so its energy is less sure. DD-RSH-CAM wasn't run in that cell, and its energies at those charges are given the same changes. Any other charge takes the change of the nearest one that was repeated.", "As the Fermi level rises through the gap, the defect's charge goes from +1 to −1. (+1/−1) lies 2.18 eV above the valence-band top and 4.04 eV below the conduction-band bottom. It takes more than one electron at once (negative U), and there the charge 0 lies 0.63 eV higher.", "Counting from the valence-band top, the study from r²SCAN's energies, in HSE06's gap of 4.9 eV, has (+1/−1) at 1.03 eV. That puts (+1/−1) 3.90 eV below HSE06's conduction-band bottom.", "At a charge of −1, it has 4 La at 2.47 to 2.51 Å and 6 O at 2.75 to 2.80 Å. At a charge of +1, it has 4 La at 2.50 to 2.66 Å and 3 O at 2.76 to 3.01 Å, and one O atom has moved 2.7 Å away from it, and two O have formed a bond of 1.43 Å.", "The defect's own relaxation in DD-RSH-CAM gained 0.06 eV at +1, 0.21 eV at 0 and 0.03 eV at −1.", "In our tests on oxides of Zn, Cd or main-group metals, DD-RSH-CAM's gap was usually wider than the measured one, in nine of them by 0.7 eV on average. So this gap may be too wide, and levels may lie nearer one edge or both than is given."]}, "run_times": ["HSE06 single point, with a search for lower states, in our DFT code (80 atoms): 20 s on one H100.", "HSE06 relaxation, with a search for lower states, in our DFT code, 5 runs (80 to 81 atoms): 841 to 4,750 s each on 8 vCPUs (Intel Xeon).", "HSE06 band edges of the host in our DFT code (40 atoms): 65 s on 16 vCPUs (Intel Xeon).", "HSE06 relaxation of the host's own cell in our DFT code (40 atoms): 213 s on 8 vCPUs (Intel Xeon).", "HSE06 band edges of the host in our DFT code (40 atoms): 107 s on 8 vCPUs (AMD EPYC).", "DD-RSH-CAM single point, with a search for lower states, in our DFT code (80 atoms): 868 s on 8 vCPUs (AMD EPYC).", "DD-RSH-CAM relaxation, with a search for lower states, in our DFT code, 5 runs (80 to 81 atoms): 1,371 to 6,364 s each on 8 vCPUs (Intel Xeon).", "DD-RSH-CAM band edges of the host in our DFT code (40 atoms): 56 s on 16 vCPUs (AMD EPYC).", "DD-RSH-CAM relaxation of the host's own cell in our DFT code (40 atoms): 200 s on 8 vCPUs (AMD EPYC).", "DD-RSH-CAM band edges of the host in our DFT code (40 atoms): 292 s on 8 vCPUs (Intel Xeon).", "HSE06 single point of a reference in our DFT code (2 atoms): 5 s on 8 vCPUs (AMD EPYC).", "r²SCAN single point, with a search for lower states, in our DFT code, 3 runs (80 to 81 atoms): 127 to 221 s each on 8 vCPUs (Intel Xeon).", "r²SCAN single point of a reference in our DFT code (2 atoms): 5 s on 8 vCPUs (AMD EPYC)."]}